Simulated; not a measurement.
{"formula": "FeSO3·3H2O", "space_group": "P2_1/c", "property": "effective masses", "method": {"name": "r²SCAN+U+rVV10 without spin–orbit coupling or phonons, as the bare bands' conductivity masses, averaged over each edge's carriers at 300 K", "program": "The DFT code and BoltzTraP2 26.3.1"}, "notes": ["The layers lie in the bc plane.", "A carrier's mass is the harmonic mean over directions.", "The distance to the next band is the least at one k-point, among the states within 0.1 eV of the edge.", "The moments are held in their order, which a real crystal may have lost at 300 K. Another order, even of nearly the same energy, can halve or double a heavy mass.", "Values are capped at 50 mₑ. A heavier mass is only rough, and the interpolation's noise can make it far too light.", "These masses can depend strongly on the U, and with the same U two codes differed by a quarter in one of our tests. Real carriers in such a crystal may hop as small polarons, which are left out.", "Coordinates of k are in the reciprocal axes of the conventional cell.", "The remaining notes are on the crystal's structure and ground state.", "In our tests on oxides, the gap in r²SCAN with a U missed measured ones by 0.5 eV on average, and was about as often too wide as too narrow.", "r²SCAN+U+rVV10 can choose the wrong magnetic order, or give one to a crystal that really has none."], "caution": "Some of these results are doubtful; see the notes after them.", "structure": {"cell": {"a": 7.226, "b": 7.898, "c": 9.065, "beta": 104.44}, "sites": [["Fe", "4e", 0.1602, 0.1439, 0.4799], ["H", "4e", 0.1462, 0.0665, 0.1196], ["H", "4e", 0.2423, -0.001, 0.9904], ["H", "4e", 0.3233, 0.5129, 0.2585], ["H", "4e", 0.3874, 0.1772, 0.7574], ["H", "4e", 0.4864, 0.0724, 0.3669], ["H", "4e", 0.4757, 0.7275, 0.0184], ["S", "4e", 0.1539, 0.7084, 0.8105], ["O", "4e", 0.0184, 0.1797, 0.2567], ["O", "4e", 0.1032, 0.6222, 0.9492], ["O", "4e", 0.2117, 0.1003, 0.0428], ["O", "4e", 0.3121, 0.6654, 0.3849], ["O", "4e", 0.3528, 0.077, 0.6911], ["O", "4e", 0.4253, 0.1707, 0.4008]], "relaxed_in": "r²SCAN+U+rVV10 (U = 2.5 eV on Fe)", "starting_structure": "a calculated one from the Materials Project"}, "values": {"electron_mass_mₑ": "over 50", "electron_masses_by_direction_mₑ": {"at 4° from a": "over 50", "at 4° from the normal to the ab plane": "over 50", "along b": "over 50"}, "electron_mass_within_layers_mₑ": "over 50", "electron_density_of_states_mass_mₑ": 24, "effective_density_of_conduction_states_at_300_K_per_cm3": 3e+21, "conduction_bottom_at": "zone-boundary point k = (0, 0.5, 0.5)", "distance_to_the_next_conduction_band_of_its_spin_eV": 0.05, "hole_mass_mₑ": "over 50", "hole_masses_by_direction_mₑ": {"along b": "over 50", "along a": "over 50", "normal to the ab plane": "over 50"}, "hole_mass_within_layers_mₑ": "over 50", "hole_density_of_states_mass_mₑ": 18, "effective_density_of_valence_states_at_300_K_per_cm3": 2e+21, "valence_top_at": "zone-boundary point k = (0.5, 0, 0)", "distance_to_the_next_valence_band_of_its_spin_eV": 0.13}, "ground_state": {"method": "r²SCAN+U+rVV10", "program": "dft", "energy_above_hull_meV_per_atom": 33, "magnetic_order": "antiferromagnetic"}, "notes_on_the_results": {"notes": ["Electrons, whose edge lies at the zone-boundary point k = (0, 0.5, 0.5): 170 mₑ at 4° from a, 880 at 4° from the normal to the ab plane and 930 along b, with a harmonic mean of 370. Within the layers the mass runs from 620 mₑ along c to 930 along b, with a harmonic mean of 740. Their density-of-states mass, with all bands and valleys, is 24.3 mₑ. At the edge's own wavevector, the next band of its spin lies 0.08 eV higher. Among the states within 0.1 eV of the edge, that vertical distance falls to about 0.05 eV.", "Holes, whose edge lies at the zone-boundary point k = (0.5, 0, 0): 76 mₑ along b, 85 along a and 1500 normal to the ab plane, with a harmonic mean of 120. Within the layers the mass runs from 76 mₑ along b to 700 along c, with a harmonic mean of 140. Their density-of-states mass, with all bands and valleys, is 18.5 mₑ. At the edge's own wavevector, the next band of its spin lies 0.21 eV lower. Among the states within 0.1 eV of the edge, that vertical distance falls to about 0.13 eV.", "The remaining notes are on the crystal's structure and ground state.", "Two compounds that might be among its lowest competing phases, Fe₇S₈ (from the Materials Project, space group C2/c, with 30 atoms in its primitive cell) and Fe₇S₈ (from the Materials Project, space group P3_121, with 45 atoms in its primitive cell), went uncalculated, so the energy above the hull may be too low."], "on_the_method": {"known_error": "We have no test on magnets or on bands as narrow as its electrons' and holes', whose masses depend strongly on the functional and the U, and whose real carriers often hop as small polarons."}}, "run_times": {"this_property": ["r²SCAN+U+rVV10 single point with band energies, 4 runs (56 atoms, 80 k-points, spin-polarised): from 1.7 min (bands at 40 k-points) to 7.1 min (bands at 320 k-points) on 16 vCPUs, summing to 14 min.", "BoltzTraP2, band interpolation and Boltzmann transport (56 atoms, 12 bands, 61 irreducible k-points): 4 s on 4 vCPUs (AMD EPYC).", "Together these used 3.8 vCPU-hours."]}}